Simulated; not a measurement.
{"formula": "YPd2Sn", "space_group": "P2_1/m", "property": "optical response and colour of a metal", "method": {"name": "r²SCAN", "program": "dft", "known_error": "In our tests on 21 metals, its reflectance near 633 nm missed the measured one by 4 percentage points in the median, but by 19 to 28 in copper, TiN and AuAl₂, and in an earlier test by 38 in VN."}, "notes": ["The spectrum is that of independent particles, without local fields or spin–orbit coupling. The free electrons' damping isn't calculated, but taken as 0.1 eV. The transitions between bands are smeared by 0.1 eV, and their lifetimes, which would smooth peaks and dips, are left out.", "A reflectance is a flat surface's at normal incidence, and the colour is that of its mirror reflection in daylight. They and ε are means over polarisations. The film is free-standing and has that mean ε, and the sunlight is AM1.5G. The sphere is far smaller than the wavelength, and a value for a range is a mean over photon energy. The dip is the lowest clear local minimum from 390 to 750 nm, and its place is only rough.", "The lowest plasmon is taken as the first energy at which ε₁ rises through zero with an ε₂ under 2, or under 5 if that zero is sharp. The strongest peak of energy loss can lie far higher. Over 8 eV ε₁ often grazes zero, so the plasmon can be many eV wide, and another zero could have counted. Its energy hasn't been tested against measurement."], "caution": "The crystal's structure or ground state is in some doubt; see the notes after the results.", "values": {"unscreened_plasma_energy_of_free_electrons_eV": 4.55, "least_unscreened_plasma_energy_over_polarisations_eV": 4.19, "polarisation_of_plasmon_and_onset": "in the direction in which the crystal conducts best", "lowest_plasmon_eV": 12.79, "interband_onset_eV": null, "reflectance_percent": {"450 nm": 31, "550 nm": 44, "633 nm": 58, "650 nm": 58}, "permittivity_at_633_nm": {"ε1": -5.4, "ε2": 11}, "dip_in_reflectance": {"wavelength_nm": 460, "reflectance_percent": 31}, "interband_ε2": {"0.5 eV": 45, "0.75 eV": 26, "1 eV": 29, "1.25 eV": 27, "1.5 eV": 19, "2 eV": 10, "3 eV": 7.6, "5 eV": 9.4}, "plasmonic_quality_−ε1/ε2_at_633_nm": 0.48, "colour_CIELAB": {"L*": 73, "a*": 8, "b*": 17, "C*": 19}, "sunlight_absorbed_by_an_opaque_piece_percent": 44, "daylight_through_a_10_nm_film_percent": 46, "width_of_hyperbolic_range_eV": 0.0, "absorption_of_a_small_sphere_in_water_um2_per_um3": {"400 to 700 nm": 24, "700 to 1350 nm": 6.3}, "mean_interband_ε2_from_800_to_2500_nm": 27}, "structure": {"cell": {"a": 4.937, "b": 4.695, "c": 6.768, "beta": 94.41}, "sites": [["Y", "2e", 0.218, 0.25, 0.2388], ["Pd", "2e", 0.6858, 0.25, 0.033], ["Pd", "2e", 0.7436, 0.25, 0.4987], ["Sn", "2e", 0.263, 0.25, 0.7347]], "relaxed_in": "r²SCAN", "starting_structure": "a calculated one from the Open Quantum Materials Database"}, "ground_state": {"method": "r²SCAN", "program": "dft", "energy_above_hull_meV_per_atom": 25, "magnetic_order": "none"}, "notes_on_the_results": {"notes": ["The free electrons' plasma energy is 4.55 eV (4.9 along b, 4.5 at 21° from c and 4.2 at 17° from a). The plasmon is given for light polarised in the direction in which the crystal conducts best. That polarisation's ε₁ first rises through zero at 2.41 eV, but with an ε₂ of 6.0 that is too damped to count as a plasmon. The lowest zero that is sharp, or has little loss, is the plasmon at 12.79 eV.", "Up to 8 eV, the mean ε₂ of the transitions between bands has a local peak of 11 at 4.0 eV. For light polarised in the direction in which the crystal conducts best, the ε₂ of the transitions between bands is already over 1 at 0.3 eV, the lowest energy that is looked at, so no onset is given. A clear window, in which it stays under 1 just above the plasmon, is looked for only where the plasmon lies under 5 eV.", "At 633 nm, by axis, ε is −7.9 + 9.6i at 33° from c, −5.6 + 9.5i along b and −2.7 + 15i at 29° from a. Depending on the polarisation, the reflectance runs from 53 to 63%, a contrast of 10 points.", "Between 0.5 and 5 eV, a small sphere of it in water absorbs with its most prominent peak at 2.28 eV, where its cross-section for each volume is 32 μm² per μm³ and ε is −1.8 + 6.0i for the polarisation that absorbs most. By 5 eV that cross-section has risen further, to 51. The sphere's plasmon needs ε₁ near −3.5 and a small ε₂.", "From 4.71 eV to 5.92 eV, ε₁ is negative for one polarisation and positive for another. But to count as hyperbolic it has to be larger in size than ε₂ in both, and no such range is 0.05 eV wide. Within that stretch it comes nearest at 5.52 eV, where ε is −1.4 + 6.6i along b and 1.6 + 7.8i at 31° from a.", "The remaining notes are on the crystal's structure and ground state.", "The crystal lies 25 meV per atom above another structure of this formula, one built by analogy with a form of YPt₂Sn, in space group P6_3/mmc."]}, "run_times": {"this_property": ["r²SCAN single point with independent-particle optics (8 atoms, 392 k-points, 196-point k-mesh for the optics, 139 bands, k·p interpolation between the k-points): 2.8 min on 4 vCPUs (Intel Xeon)."]}}